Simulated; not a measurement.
{"formula": "K2Si2O5", "space_group": "Cc", "property": "relaxed structure and ground state", "method": {"name": "AM05", "program": "VASP 6.6.1", "in_general": "The crystal is relaxed with density functional theory in VASP, a plane-wave PAW code, using AM05, a GGA functional, with spin. DFT starts from a learned potential's guess (PET-MAD or PET-OMat) where that lies near the starting structure, and from the starting structure too where the guess goes far. A few collinear magnetic orders are tried wherever a moment survives, and the relaxation keeps the starting symmetry unless such an order lowers it. All this is at 0 K, for perfectly ordered crystals, without zero-point energy, spin–orbit coupling, a Hubbard U or long-range dispersion forces. VASP gives the energies, forces and stresses, and our own optimiser moves the atoms and the cell, with the stress corrected for the finite cutoff."}, "structure": {"cell": {"a": 16.748, "b": 11.325, "c": 10.066, "beta": 116.8}, "sites": [["K", "4a", 0, 0.015, 0], ["K", "4a", 0.0315, 0.2282, 0.7589], ["K", "4a", 0.0664, 0.4732, 0.9286], ["K", "4a", 0.1643, 0.2213, 0.5919], ["K", "4a", 0.3213, 0.233, -0.0118], ["K", "4a", 0.3694, 0.2411, 0.3959], ["Si", "4a", 0.1085, 0.2719, 0.2065], ["Si", "4a", 0.2088, 0.0303, 0.3423], ["Si", "4a", 0.2233, 0.4827, 0.7946], ["Si", "4a", 0.3362, 0.0146, 0.6906], ["Si", "4a", 0.3448, 0.4808, 0.6363], ["Si", "4a", 0.4526, 0.2527, 0.7971], ["O", "4a", 0.0464, 0.2943, 0.2954], ["O", "4a", 0.0504, 0.2422, 0.0365], ["O", "4a", 0.129, 0.0556, 0.7504], ["O", "4a", 0.1676, 0.3757, 0.8109], ["O", "4a", 0.165, 0.3958, 0.2283], ["O", "4a", 0.1859, 0.174, 0.3103], ["O", "4a", 0.247, 0.0175, 0.5254], ["O", "4a", 0.2604, 0.4428, 0.672], ["O", "4a", 0.2974, -0.0027, 0.8149], ["O", "4a", 0.3096, 0.4786, 0.453], ["O", "4a", 0.3745, 0.1519, 0.7124], ["O", "4a", 0.3885, 0.3982, 0.2119], ["O", "4a", 0.4068, 0.0857, 0.2132], ["O", "4a", 0.4167, 0.3687, 0.685], ["O", "4a", 0.4725, 0.2793, 0.9631]], "relaxed_in": "AM05", "starting_structure": "a measured one from the Crystallography Open Database", "before_relaxation": {"space_group": "Cc", "cell": {"a": 16.322, "b": 11.243, "c": 9.919, "beta": 115.97}, "sites": [["K", "4a", 0, 0.0149, 0], ["K", "4a", 0.0161, 0.2396, 0.7638], ["K", "4a", 0.0547, 0.4792, 0.95], ["K", "4a", 0.1553, 0.2254, 0.6055], ["K", "4a", 0.3037, 0.2333, 0.0013], ["K", "4a", 0.3578, 0.2432, 0.4129], ["Si", "4a", 0.1009, 0.27, 0.2184], ["Si", "4a", 0.1951, 0.0246, 0.3571], ["Si", "4a", 0.2157, 0.486, 0.8062], ["Si", "4a", 0.3231, 0.0186, 0.7031], ["Si", "4a", 0.3374, 0.4822, 0.6475], ["Si", "4a", 0.4413, 0.2522, 0.8048], ["O", "4a", 0.0373, 0.2969, 0.3052], ["O", "4a", 0.0428, 0.2431, 0.0485], ["O", "4a", 0.1147, 0.0592, 0.7687], ["O", "4a", 0.1551, 0.384, 0.8209], ["O", "4a", 0.1637, 0.3885, 0.2445], ["O", "4a", 0.1739, 0.1672, 0.3204], ["O", "4a", 0.2318, 0.0157, 0.5409], ["O", "4a", 0.2513, 0.4411, 0.6821], ["O", "4a", 0.2847, 0.0087, 0.8315], ["O", "4a", 0.3049, 0.4824, 0.4651], ["O", "4a", 0.3608, 0.1557, 0.713], ["O", "4a", 0.3781, 0.3965, 0.2247], ["O", "4a", 0.3949, 0.0816, 0.2278], ["O", "4a", 0.411, 0.3718, 0.6987], ["O", "4a", 0.4587, 0.2742, 0.9705]]}}, "values": {"volume_Å3_per_atom": 15.78, "density_g_per_cm3": 2.51, "band_gap_eV": 4.54, "least_direct_gap_eV": 4.54, "magnetic_order": "none"}, "measured": ["Measured at 150 K: a = 16.322 Å, b = 11.243 Å, c = 9.919 Å and β = 115.97° (Acta Crystallographica B, 1998; COD 2003026). The relaxed volume is 4.1% larger. In the measured cell, the relaxed fractional coordinates put every atom within 0.25 Å of its measured place."], "notes_on_the_results": {"notes": ["Relaxed K₂Si₂O₅: space group Cc, 54 atoms in the primitive cell, 15.78 Å³ per atom, 2.51 g/cm³", "Neighbours: K1 has 7 O at 2.60 to 3.28 Å [2 more O at 3.66 to 3.73 Å]. K2 has 6 O at 2.57 to 2.85 Å [KO₆ octahedron, uneven bonds, angles 80 to 108°]. K3 has 6 O at 2.66 to 3.21 Å and 1 K at 3.17 Å [1 more O at 3.46 Å]. K4 and K6 have 8 O at 2.69 to 3.31 Å [1 more O at 3.45 to 3.53 Å]. K5 has 8 O at 2.65 to 3.40 Å, 1 K at 3.37 Å and 5 Si (2 at 3.41, 1 at 3.48 and 2 at 3.52 Å) [2 more O at 3.63 to 3.73 Å]. Si1, Si2, Si3, Si4, Si5 and Si6 have 4 O at 1.57 to 1.67 Å [SiO₄ tetrahedron, angles 99 to 118°]. O1, O6, O7, O8 and O9 have 2 Si at 1.66 to 1.67 Å (136 to 147° apart) and 2 K at 2.86 to 3.21 Å. O2, O4, O12, O13 and O15 have 1 Si at 1.58 Å and 4 K at 2.64 to 2.89 Å. O3 has 1 Si at 1.57 Å and 3 K (1 at 2.57, 1 at 2.60 and 1 at 2.70 Å). O5 has 2 Si at 1.65 Å (165° apart) and 1 K at 2.85 Å. O10, O11 and O14 have 2 Si at 1.65 to 1.66 Å (141 to 152° apart) and 3 K at 3.01 to 3.40 Å. The shortest Si–Si distance is 3.10 Å.", "Elemental O couldn't be calculated in AM05, so there is no formation energy.", "Magnetism: no moments survive from a start with parallel spins.", "Band gap (AM05): 4.54 eV, direct, at Γ."]}, "run_times": {"this_calculation": ["The learned potential PET-MAD, first guess at the structure, which DFT may not use (54 atoms): 21 s on 4 vCPUs (AMD EPYC).", "VASP, AM05 single point, 2 runs (54 atoms): 4.2 min (24 k-points) and 7.4 min (9 k-points, spin-polarised, light settings) on 32 vCPUs.", "The learned potential PET-OMat, finite-difference Hessian to precondition DFT's relaxation (54 atoms): 22 s on 4 vCPUs (Intel Xeon).", "VASP, AM05 relaxation (54 atoms, 9 k-points, 7 steps): 30 min on 32 vCPUs (Intel Xeon).", "VASP, AM05 single point with band energies (54 atoms, 12 k-points, bands at 52 k-points): 13 min on 32 vCPUs (Intel Xeon).", "Together these used 30 vCPU-hours."]}}